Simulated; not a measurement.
{"formula": "LiSiB6", "space_group": "Cmce", "property": "band gap", "method": {"name": "HSE06, without phonons or spin–orbit coupling, but for the values that name the coupling", "program": "dft", "known_error": "In our tests on 150 semiconductors to which it gave 1 to 4 eV, HSE06 missed the measured gap by 0.3 eV on average, and was up to about 1 eV too narrow in ionic ones."}, "notes": ["HSE06's band edges were sought on its k-mesh, at points where the ground state's bands lie at or near their edges, and where its own levels pointed to a narrower gap. So a place that symmetry doesn't fix is usually taken from those bands, and is only rough.", "Coordinates of k are in the reciprocal axes of the conventional cell."], "structure": {"cell": {"a": 6.102, "b": 10.983, "c": 8.411}, "sites": [["Li", "8f", 0, 0.1738, 0.1603], ["Si", "8f", 0, 0.1658, 0.8798], ["B", "8f", 0, 0.1007, 0.6506], ["B", "8f", 0, 0.152, 0.4439], ["B", "16g", 0.1591, 0.0393, 0.3344], ["B", "16g", 0.2344, 0.0793, 0.5315]], "relaxed_in": "r²SCAN", "starting_structure": "a calculated one from the Materials Project"}, "values": {"band_gap_eV": 2.37, "gap_type": "indirect", "valence_top_at": "near k = (0.03, 0.25, 0.04)", "conduction_bottom_at": "near k = (0.17, 1, 0)", "least_direct_gap_eV": 2.9, "least_direct_gap_at": "near k = (0.13, 1, 0)", "band_gap_with_spin_orbit_eV": 2.36}, "ground_state": {"method": "r²SCAN", "program": "dft", "energy_above_hull_meV_per_atom": 0, "band_gap_eV": 1.87, "magnetic_order": "none"}, "notes_on_the_results": {"notes": ["The gap with spin–orbit coupling is HSE06's, less the 0.01 eV that the coupling takes from the gap in r²SCAN on this structure."]}, "run_times": {"this_property": ["HSE06 single point with band energies (32 atoms, 45 k-points, bands at 6 k-points): 25 s on 16 vCPUs (AMD EPYC).", "r²SCAN+SOC single point with band energies (32 atoms, 45 k-points, with a search for the band edges over many further k-points): 16 s on 16 vCPUs (AMD EPYC).", "Together these used 11 vCPU-minutes.", "Of these, the runs added for a study of the band edges with spin–orbit coupling (methods run: r²SCAN+SOC) used 4.3 vCPU-minutes.", "A calculation may also rest on runs that weren't added for it."]}}